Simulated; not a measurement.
{"formula": "LiAc2TcO6", "space_group": "P2_1/c", "property": "relaxed structure and formation energy", "method": {"name": "r²SCAN", "program": "dft", "known_error": "On oxides and halides in our tests, it missed measured formation enthalpies by 0.07 eV per atom and volumes by 1% on average."}, "notes": ["A learned potential took the relaxation's first steps, and DFT finished it. No distortion of lower symmetry was looked for, except any that an order of spins or orbitals brings, so the crystal may be unstable against one.", "The values with spin–orbit coupling rest on a further run, with no atom moved and the spins started along c. All the others leave it out.", "The hull is built from a list of measured and predicted phases of these elements, in the same method. Most of those were relaxed by a learned potential and then loosely by DFT, which in a few left the potential's cell as it was.", "In our tests the cohesive energies of 22 transition metals missed by 0.4 eV per atom on average, and a compound carries its elements' errors in proportion.", "The density takes Tc's mass number as 98.", "A label such as O1 counts that element's sites, in the structure's order.", "The formation energy is relative to bcc Li, fcc Ac, hcp Tc and O₂ molecules.", "Our list of phases has no other structure of this formula, so none was compared.", "Technetium and actinium have no stable isotopes, so this crystal is radioactive.", "Its gap is called direct or indirect in the zone of the magnetic cell, which is twice as large as the crystal's primitive cell and folds its bands.", "r²SCAN can choose the wrong magnetic order, or give one to a crystal that really has none."], "caution": "Some of these results are doubtful; see the notes after them.", "structure": {"cell": {"a": 5.738, "b": 5.644, "c": 9.768, "beta": 126.15}, "sites": [["Li", "2a", 0, 0, 0], ["Ac", "4e", 0.2525, 0.0132, 0.7485], ["Tc", "2d", 0.5, 0, 0.5], ["O", "4e", 0.1984, 0.002, 0.2594], ["O", "4e", 0.2758, 0.7305, 0.035], ["O", "4e", 0.3065, 0.2463, 0.0311]], "relaxed_in": "r²SCAN", "before_relaxation": {"source": "a calculated one from the Alexandria database", "space_group": "P2_1/c", "cell": {"a": 5.728, "b": 5.747, "c": 9.89, "beta": 125.38}, "sites": [["Li", "2a", 0, 0, 0], ["Ac", "4e", 0.2544, 0.0356, 0.7491], ["Tc", "2d", 0.5, 0, 0.5], ["O", "4e", 0.1908, 0.0136, 0.2589], ["O", "4e", 0.262, 0.7065, 0.0358], ["O", "4e", 0.3326, 0.2256, 0.0375]]}}, "values": {"formation_energy_eV_per_atom": -2.846, "energy_above_hull_meV_per_atom": 0, "cohesive_energy_eV_per_atom": 6.04, "band_gap_eV": 0.27, "gap_is_direct": false, "least_direct_gap_eV": 0.33, "density_g_per_cm3": 8.51, "volume_Å3_per_atom": 12.77, "magnetic_order": "antiferromagnetic", "kind_of_order_is_decided_in_this_method": true, "net_moment_μB_per_formula_unit": 0.0, "formation_energy_with_spin_orbit_eV_per_atom": -2.842, "band_gap_with_spin_orbit_eV": 0.27, "dimensions_of_bonding": 3, "is_polar": false, "nearest_neighbours_Å": {"Tc–O": 1.93, "Li–O": 2.07, "Ac–O": 2.54}, "neighbours": {"Li": "6 O (2 at 2.07, 2 at 2.08 and 2 at 2.12 Å) [LiO₆ octahedron]", "Ac": "12 O at 2.54 to 3.20 Å [distorted AcO₁₂ cuboctahedron]", "Tc": "6 O (2 at 1.93, 2 at 1.94 and 2 at 2.00 Å) [TcO₆ octahedron]", "O1": "1 Tc at 1.93 Å, 1 Li at 2.08 Å and 3 Ac (1 at 2.54, 1 at 2.76 and 1 at 2.93 Å)", "O2": "1 Tc at 2.00 Å, 1 Li at 2.07 Å and 4 Ac at 2.57 to 3.15 Å", "O3": "1 Tc at 1.94 Å, 1 Li at 2.12 Å and 4 Ac at 2.60 to 3.11 Å"}, "shortest_distances_of_other_pairs_Å": {"Li–Ac": 3.37, "Ac–Tc": 3.39, "Ac–Ac": 3.92, "Li–Tc": 3.94}, "lowest_mixture_of_other_formulas": [{"formula": "Ac3Tc2O10", "space_group": "C2/m", "share_of_atoms": 0.333, "formation_energy_eV_per_atom": -2.751, "structure_is_by_analogy": true}, {"formula": "Li3TcO4", "space_group": "Pmmn", "share_of_atoms": 0.267, "formation_energy_eV_per_atom": -2.018, "structure_is_from": "OQMD"}, {"formula": "Ac2O3", "space_group": "P-3m1", "share_of_atoms": 0.222, "formation_energy_eV_per_atom": -3.6, "structure_is_from": "the Materials Project"}, {"formula": "Ac2TcO5", "space_group": "I4/m", "share_of_atoms": 0.178, "formation_energy_eV_per_atom": -2.995, "structure_is_by_analogy": true}], "energy_above_that_mixture_meV_per_atom": -59}, "notes_on_the_results": {"notes": ["Through its 6 O, Li shares faces with 8 Ac, and corners with 6 Tc. Through its 12 O, Ac shares faces with 4 Li, 6 Ac and 4 Tc, and corners with 12 Ac. Through its 6 O, Tc shares faces with 8 Ac, and corners with 6 Li.", "In its magnetic order, a distortion shifts atoms by up to 0.01 Å, which is averaged out in the structure that is given.", "Spin–orbit coupling changes the gap by at most a third, and on average narrows the direct gaps by under a third of the least one, so the bands are taken not to be inverted by it. Its band edges weren't searched for again with spin–orbit coupling, so its gap with that may be too wide.", "Without a U, the gap in r²SCAN of a compound with moments on an open d shell can be several times too narrow."]}, "run_times": {"relaxation_and_ground_state": ["The learned potential PET-MAD, first guess at the structure, which DFT may not use (20 atoms): 16 s on 4 vCPUs (AMD EPYC).", "r²SCAN single point, 2 runs (20 atoms): 23 s (96 k-points, light settings) and 67 s (36 k-points, spin-polarised) on 4 vCPUs.", "r²SCAN single point, 11 runs (spin-polarised, light settings): from 17 s (20 atoms, 120 k-points) to 62 s (40 atoms, 60 k-points) on 16 vCPUs, summing to 7.1 min.", "r²SCAN relaxation, 6 runs (spin-polarised): from 1.8 min (20 atoms, 350 k-points, 2 steps) to 11 min (20 atoms, 150 k-points, 15 steps) on 16 vCPUs, summing to 33 min.", "r²SCAN single point with band energies, 3 runs (40 atoms, spin-polarised): from 52 s (36 k-points, bands at 12 k-points) to 8.3 min (180 k-points, bands at 176 k-points) on 16 vCPUs (AMD EPYC), summing to 12 min.", "r²SCAN+SOC single point with band energies (40 atoms, 36 k-points, bands at 12 k-points): 17 min on 16 vCPUs (AMD EPYC).", "Together these used 18 vCPU-hours."]}}